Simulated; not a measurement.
{"material": "RhIn on Si(110)", "family": "metallic compounds on silicon and germanium", "design": {"semiconductor": "Si", "face": "(110)", "contact": "RhIn"}, "name": "RhIn on Si(110)", "semiconductor": "Si", "semiconductor_face": "(110)", "contact": "RhIn", "contact_structure": "relaxed from COD 1539275", "contact_space_group": "Pm-3m", "spin": "none, so any magnetic order is left out", "terminating_element": null, "segregated_element": null, "method": "Periodic cells of alternating semiconductor and contact, each with two interfaces and its own orientation of the contact, which takes the strain. The learned potential PET-MAD chose each cell's endings and arrangement. Our DFT code then relaxed all but the semiconductor's middle in r²SCAN (PAW, 480 eV). A barrier joins r²SCAN's Fermi level to the bulk's HSE06 band edges through the electrostatic potential in that middle, with spin–orbit coupling in the valence edge. It and the interface energy are means of the cell's two interfaces. The interface energy is against the bulk semiconductor and the strained contact, whose strain energy is the learned potential's, at the chemical potentials given, which are in the middle of any range that is left free, and against the pure element for any added atoms. That with no reservoir has each cell at the potentials that favour it least, of those that the two crystals allow. A relaxation has settled once its forces are under 0.12 eV/Å and the next step promises under 0.03 eV, or once they are under 0.35 eV/Å and two steps have gained under 0.03 eV.", "check_against_measurements": {"summary": "This method failed its comparison with measurements on such contacts. Against published barriers of 12 compound contacts on Si and Ge, half of them sputtered nitrides and most with one reading, it was 0.30 eV off (root mean square). The difference between two contacts was 0.36 eV off, which is worse than the 0.26 eV of predicting none, and had the right sign in only 7 of 18 pairs that differ by 0.2 eV or more. Three of the nitrides, including the worst miss, had an amorphous layer at the interface, which the calculation lacks, but it fails without them too. SiGe and interface energies are unchecked. So these values are this method's, and aren't known to be a real contact's.", "properties": {}}, "notes": ["every interface is clean and at 0 K; the search lets the outer 3 to 4 Å of each crystal mix, which for a reactive metal can take up most or all of the contact, as that may be only 11 Å thick", "the search is short and can miss the lowest arrangement, and the barriers have no image lowering or band bending", "the k-mesh is shifted to leave out the zone's centre, so states at a band's very edge aren't sampled; a negative barrier means that the Fermi level lies in the band, and its size is rough", "VASP supplied the band edges' small steps from the k-mesh to the true extrema, and the spin–orbit shift"], "caution": "Some of these results are doubtful; see the notes after them.", "electron_barrier_eV": 0.7, "hole_barrier_eV": 0.42, "hse06_band_gap_eV": 1.12, "interface_energy_J_per_m2": -0.17, "interface_energy_with_no_reservoir_J_per_m2": 0.42, "values_are": "means over the cells", "cells_without_a_result": 0, "barrier_standard_error_eV": 0.08, "barrier_standard_error_is": "from the 0.14 eV by which such a contact's cells usually scatter", "chemical_potentials_against_the_elements_eV": {"Si": 0.0, "Rh": -0.52, "In": -0.52}, "cells": [{"contact_face": "(100)", "contact_strains_percent": [4.0, -2.0], "area_angstrom2": 62.8, "formula": "In24Rh34Si84", "electron_barrier_eV": 0.68, "hole_barrier_eV": 0.44, "interface_energy_J_per_m2": -0.08, "rough_electron_barriers_at_the_semiconductors_upper_and_lower_faces_from_the_field_in_its_middle_eV": [0.74, 0.61], "k_mesh": [4, 4, 1], "largest_force_eV_per_angstrom": 0.041, "relaxation_settled": true, "thickest_mixed_layer_angstrom": 2.6, "contact_atoms": 58, "contact_atoms_over_3.6_angstrom_from_the_semiconductors": 31, "structure_from_the_learned_potential": {"lattice_angstrom": [[3.846, 5.44, 0.0], [-7.693, 5.44, 0.0], [1.077, -3.831, 41.146]], "species": ["Rh", "Rh", "Rh", "Rh", "Rh", "Rh", "In", "In", "In", "In", "In", "In", "Rh", "Si", "Si", "Rh", "Si", "Rh", "Si", "Rh", "Rh", "Rh", "Si", "Rh", "Si", "Rh", "Si", "Si", "Si", "Si", "Si", "Si", "Si", "Si", "Si", "Si", "Si", "Si", "Si", "Si", "Si", "Si", "Si", "Si", "Si", "Si", "Si", "Si", "Si", "Si", "Si", "Si", "Si", "Si", "Si", "Si", "Si", "Si", "Si", "Si", "Si", "Si", "Si", "Si", "Si", "Si", "Si", "Si", "Si", "Si", "Si", "Si", "Si", "Si", "Si", "Si", "Si", "Si", "Si", "Si", "Si", "Si", "Si", "Si", "Si", "Si", "Si", "Si", "Si", "Si", "Si", "Si", "Si", "Si", "Si", "Si", "Si", "Si", "Rh", "Si", "Rh", "Si", "Si", "Si", "Si", "Si", "Rh", "Rh", "Rh", "Rh", "Rh", "Rh", "In", "In", "In", "In", "In", "In", "Rh", "Rh", "Rh", "Rh", "Rh", "Rh", "In", "In", "In", "In", "In", "In", "Rh", "Rh", "Rh", "Rh", "Rh", "Rh", "In", "In", "In", "In", "In", "In"], "cartesian_positions_angstrom": [[0.733, 3.033, -18.39], [-2.452, 9.307, -18.383], [2.637, 5.691, -18.33], [0.059, 7.526, -18.335], [-4.364, 6.623, -18.3], [-1.807, 4.824, -18.275], [-6.578, 6.185, -16.894], [-1.539, 2.555, -16.769], [-4.757, 8.83, -16.71], [-2.137, 7.084, -16.667], [-4.073, 4.323, -16.617], [0.432, 5.251, -16.595], [3.017, 5.722, -15.17], [-2.976, 9.673, -14.398], [0.353, 2.397, -14.335], [-1.918, 2.848, -14.099], [-0.067, 7.087, -13.944], [-2.352, 7.456, -13.946], [-4.359, 6.377, -13.909], [-5.073, 8.504, -13.88], [-4.439, 4.159, -13.855], [0.407, 4.808, -13.78], [-2.126, 5.105, -13.635], [-6.582, 6.106, -13.003], [2.337, 6.077, -12.956], [-1.049, 6.174, -11.822], [-1.911, 8.415, -11.76], [-3.878, 9.732, -11.619], [-5.776, 8.086, -11.57], [-3.696, 4.087, -11.527], [0.015, 3.98, -11.529], [-1.866, 2.595, -11.494], [-1.943, 6.829, -9.663], [0.01, 5.475, -9.625], [-5.742, 6.785, -9.617], [-3.824, 5.456, -9.609], [-3.835, 10.881, -9.558], [1.951, 6.764, -9.531], [-1.902, 8.183, -7.729], [1.931, 2.723, -7.7], [-0.009, 4.071, -7.711], [-3.834, 4.096, -7.689], [-1.928, 2.727, -7.663], [-3.837, 9.511, -7.671], [-1.913, 6.804, -5.794], [-5.772, 6.808, -5.772], [-1.918, 1.355, -5.757], [-3.846, 5.452, -5.766], [0.007, -0.001, -5.76], [0.003, 5.438, -5.781], [-3.846, 4.08, -3.846], [-3.846, 9.519, -3.846], [0.0, 4.08, -3.846], [-1.923, 8.159, -3.846], [1.923, 2.72, -3.846], [-1.923, 2.72, -3.846], [-1.923, 6.8, -1.923], [-5.77, 6.8, -1.923], [-1.923, 1.36, -1.923], [-3.846, 5.44, -1.923], [0.0, 0.0, -1.923], [0.0, 5.44, -1.923], [-3.846, 4.08, 0.0], [-3.846, 9.519, 0.0], [0.0, 4.08, 0.0], [-1.923, 8.159, 0.0], [1.923, 2.72, 0.0], [-1.923, 2.72, 0.0], [-1.923, 6.8, 1.923], [-5.77, 6.8, 1.923], [-1.923, 1.36, 1.923], [-3.846, 5.44, 1.923], [0.0, 0.0, 1.923], [0.0, 5.44, 1.923], [-3.846, 4.08, 3.846], [-3.846, 9.519, 3.846], [0.0, 4.08, 3.846], [-1.923, 8.159, 3.846], [1.923, 2.72, 3.846], [-1.923, 2.72, 3.846], [-1.912, 6.806, 5.772], [-5.783, 6.778, 5.758], [-1.931, 1.362, 5.781], [-3.836, 5.445, 5.786], [-0.018, -0.008, 5.764], [-0.003, 5.435, 5.773], [-3.878, 9.451, 7.642], [-1.905, 8.201, 7.674], [-1.931, 2.73, 7.714], [-0.005, 4.07, 7.699], [-3.824, 4.1, 7.737], [-5.811, 8.123, 7.708], [-0.038, 5.5, 9.564], [-1.875, 1.299, 9.582], [-3.91, 10.703, 9.595], [-5.824, 6.638, 9.531], [-1.906, 6.921, 9.62], [-3.789, 5.513, 9.627], [1.916, 3.218, 10.782], [-0.21, 4.019, 11.529], [1.126, 5.833, 11.754], [-1.772, 2.465, 11.757], [-1.671, 7.671, 11.874], [-3.776, 5.119, 11.95], [-4.199, 9.924, 11.908], [-6.032, 6.825, 12.158], [-3.84, 7.604, 12.879], [-1.683, 5.519, 13.019], [-5.921, 4.542, 12.973], [-3.596, 2.993, 13.047], [-0.404, 1.011, 13.224], [1.244, 3.542, 13.411], [0.847, 5.996, 14.658], [-1.11, 3.257, 14.776], [-1.778, 7.742, 14.853], [-3.661, 5.082, 14.897], [-4.228, 9.601, 14.897], [-6.121, 6.835, 15.013], [-3.322, 2.742, 16.391], [-1.361, 5.504, 16.42], [1.174, 3.735, 16.438], [-0.785, 0.98, 16.442], [-5.866, 4.578, 16.496], [-3.936, 7.325, 16.524], [-1.692, 7.762, 18.048], [0.854, 5.964, 18.017], [-4.283, 9.598, 18.054], [-3.618, 5.04, 18.045], [-1.074, 3.239, 18.003], [-6.211, 6.875, 18.069], [-1.38, 5.499, 19.605], [1.168, 3.704, 19.612], [-3.954, 7.32, 19.652], [-3.301, 2.782, 19.614], [-0.755, 0.977, 19.622], [-5.875, 4.602, 19.627], [-1.705, 7.77, 21.199], [0.868, 5.965, 21.243], [-4.289, 9.591, 21.23], [-3.625, 5.048, 21.218], [-1.068, 3.228, 21.215], [-6.21, 6.884, 21.236]]}, "structure_relaxed_in_r2scan": {"lattice_angstrom": [[3.846, 5.44, 0.0], [-7.693, 5.44, 0.0], [1.079, -3.846, 41.153]], "species": ["Rh", "Rh", "Rh", "Rh", "Rh", "Rh", "In", "In", "In", "In", "In", "In", "Rh", "Si", "Si", "Rh", "Si", "Rh", "Si", "Rh", "Rh", "Rh", "Si", "Rh", "Si", "Rh", "Si", "Si", "Si", "Si", "Si", "Si", "Si", "Si", "Si", "Si", "Si", "Si", "Si", "Si", "Si", "Si", "Si", "Si", "Si", "Si", "Si", "Si", "Si", "Si", "Si", "Si", "Si", "Si", "Si", "Si", "Si", "Si", "Si", "Si", "Si", "Si", "Si", "Si", "Si", "Si", "Si", "Si", "Si", "Si", "Si", "Si", "Si", "Si", "Si", "Si", "Si", "Si", "Si", "Si", "Si", "Si", "Si", "Si", "Si", "Si", "Si", "Si", "Si", "Si", "Si", "Si", "Si", "Si", "Si", "Si", "Si", "Si", "Rh", "Si", "Rh", "Si", "Si", "Si", "Si", "Si", "Rh", "Rh", "Rh", "Rh", "Rh", "Rh", "In", "In", "In", "In", "In", "In", "Rh", "Rh", "Rh", "Rh", "Rh", "Rh", "In", "In", "In", "In", "In", "In", "Rh", "Rh", "Rh", "Rh", "Rh", "Rh", "In", "In", "In", "In", "In", "In"], "cartesian_positions_angstrom": [[0.709, 3.021, -18.398], [-2.486, 9.319, -18.391], [2.631, 5.694, -18.35], [0.058, 7.523, -18.364], [-4.396, 6.625, -18.342], [-1.827, 4.808, -18.318], [-6.591, 6.186, -16.885], [-1.555, 2.558, -16.77], [-4.78, 8.806, -16.692], [-2.139, 7.058, -16.705], [-4.09, 4.32, -16.6], [0.42, 5.228, -16.586], [2.985, 5.715, -15.213], [-3.005, 9.686, -14.386], [0.332, 2.457, -14.286], [-1.924, 2.886, -14.146], [-0.076, 7.105, -13.983], [-2.354, 7.455, -14.084], [-4.347, 6.386, -13.967], [-5.068, 8.526, -13.869], [-4.482, 4.164, -13.832], [0.465, 4.85, -13.752], [-2.163, 5.122, -13.59], [-6.578, 6.142, -13.046], [2.395, 6.116, -12.953], [-1.071, 6.252, -11.826], [-1.926, 8.467, -11.88], [-3.899, 9.71, -11.602], [-5.796, 8.076, -11.561], [-3.675, 4.042, -11.515], [0.042, 4.027, -11.506], [-1.824, 2.618, -11.478], [-1.942, 6.787, -9.625], [0.012, 5.488, -9.595], [-5.731, 6.762, -9.62], [-3.822, 5.424, -9.606], [-3.834, 10.86, -9.55], [1.967, 6.767, -9.518], [-1.91, 8.176, -7.732], [1.933, 2.701, -7.702], [0.003, 4.057, -7.705], [-3.838, 4.078, -7.684], [-1.923, 2.724, -7.655], [-3.839, 9.502, -7.659], [-1.916, 6.801, -5.796], [-5.771, 6.802, -5.767], [-1.919, 1.353, -5.753], [-3.846, 5.444, -5.771], [0.003, -0.003, -5.756], [0.003, 5.435, -5.784], [-3.846, 4.08, -3.846], [-3.846, 9.519, -3.846], [0.0, 4.08, -3.846], [-1.923, 8.159, -3.846], [1.923, 2.72, -3.846], [-1.923, 2.72, -3.846], [-1.923, 6.8, -1.923], [-5.77, 6.8, -1.923], [-1.923, 1.36, -1.923], [-3.846, 5.44, -1.923], [0.0, 0.0, -1.923], [0.0, 5.44, -1.923], [-3.846, 4.08, 0.0], [-3.846, 9.519, 0.0], [0.0, 4.08, 0.0], [-1.923, 8.159, 0.0], [1.923, 2.72, 0.0], [-1.923, 2.72, 0.0], [-1.923, 6.8, 1.923], [-5.77, 6.8, 1.923], [-1.923, 1.36, 1.923], [-3.846, 5.44, 1.923], [0.0, 0.0, 1.923], [0.0, 5.44, 1.923], [-3.846, 4.08, 3.846], [-3.846, 9.519, 3.846], [0.0, 4.08, 3.846], [-1.923, 8.159, 3.846], [1.923, 2.72, 3.846], [-1.923, 2.72, 3.846], [-1.897, 6.806, 5.77], [-5.765, 6.781, 5.743], [-1.92, 1.374, 5.792], [-3.823, 5.444, 5.79], [-0.005, 0.005, 5.753], [0.011, 5.437, 5.777], [-3.843, 9.469, 7.612], [-1.887, 8.204, 7.661], [-1.916, 2.735, 7.734], [0.016, 4.07, 7.699], [-3.808, 4.108, 7.74], [-5.776, 8.14, 7.657], [-0.005, 5.515, 9.55], [-1.838, 1.286, 9.584], [-3.835, 10.75, 9.546], [-5.768, 6.705, 9.511], [-1.888, 6.923, 9.605], [-3.774, 5.514, 9.642], [1.802, 3.2, 10.875], [-0.34, 4.146, 11.584], [1.178, 5.815, 11.751], [-1.719, 2.426, 11.835], [-1.719, 7.696, 11.865], [-3.788, 5.103, 11.983], [-4.208, 9.933, 11.815], [-6.04, 6.791, 12.191], [-3.875, 7.589, 12.89], [-1.688, 5.565, 13.086], [-5.952, 4.502, 12.992], [-3.637, 2.957, 13.064], [-0.384, 0.957, 13.266], [1.157, 3.531, 13.477], [0.835, 5.988, 14.645], [-1.172, 3.212, 14.756], [-1.808, 7.739, 14.856], [-3.7, 5.069, 14.876], [-4.261, 9.566, 14.87], [-6.128, 6.817, 15.023], [-3.345, 2.736, 16.413], [-1.376, 5.478, 16.407], [1.145, 3.707, 16.456], [-0.804, 0.948, 16.451], [-5.89, 4.548, 16.501], [-3.954, 7.308, 16.549], [-1.713, 7.737, 18.045], [0.832, 5.947, 18.002], [-4.301, 9.574, 18.046], [-3.632, 5.024, 18.034], [-1.094, 3.217, 17.99], [-6.226, 6.854, 18.062], [-1.393, 5.476, 19.596], [1.144, 3.687, 19.602], [-3.968, 7.3, 19.666], [-3.317, 2.763, 19.614], [-0.773, 0.957, 19.618], [-5.896, 4.582, 19.625], [-1.721, 7.752, 21.195], [0.849, 5.943, 21.247], [-4.304, 9.568, 21.226], [-3.645, 5.032, 21.217], [-1.082, 3.214, 21.219], [-6.223, 6.865, 21.238]]}}, {"contact_face": "(110)", "contact_strains_percent": [-2.0, -2.0], "area_angstrom2": 41.8, "formula": "In16Rh21Si55", "electron_barrier_eV": 0.64, "hole_barrier_eV": 0.48, "interface_energy_J_per_m2": -0.11, "k_mesh": [6, 4, 1], "largest_force_eV_per_angstrom": 0.066, "relaxation_settled": true, "thickest_mixed_layer_angstrom": 2.0, "contact_atoms": 37, "contact_atoms_over_3.6_angstrom_from_the_semiconductors": 18, "structure_from_the_learned_potential": {"lattice_angstrom": [[0.0, 5.44, 0.0], [-7.693, 0.0, 0.0], [2.135, -0.842, 39.928]], "species": ["In", "In", "In", "Rh", "Rh", "Rh", "Si", "Si", "Rh", "Rh", "In", "Si", "Rh", "Rh", "Si", "Si", "Si", "Si", "Si", "Si", "Si", "Si", "Si", "Si", "Si", "Si", "Si", "Si", "Si", "Si", "Si", "Si", "Si", "Si", "Si", "Si", "Si", "Si", "Si", "Si", "Si", "Si", "Si", "Si", "Si", "Si", "Si", "Si", "Si", "Si", "Si", "Si", "Si", "Si", "Si", "Si", "Si", "Si", "Si", "Si", "Si", "Si", "Si", "Rh", "Rh", "Si", "Si", "Si", "Rh", "Rh", "In", "Rh", "In", "In", "Rh", "Rh", "Rh", "In", "In", "In", "In", "In", "In", "Rh", "Rh", "Rh", "In", "In", "In", "Rh", "Rh", "Rh"], "cartesian_positions_angstrom": [[-2.487, 0.544, -15.139], [-5.117, 4.176, -15.056], [-7.571, 2.291, -14.977], [-2.449, 3.236, -15.001], [-5.0, 1.455, -14.914], [-7.714, 5.015, -14.871], [-3.756, 2.492, -13.149], [-1.231, 4.03, -13.075], [-3.496, 4.906, -12.871], [-1.556, 1.632, -12.553], [-6.435, 0.463, -12.595], [-5.09, 3.673, -11.279], [-7.538, 3.614, -11.16], [-4.329, 1.444, -11.167], [-1.88, 5.197, -10.962], [-1.154, 1.946, -10.097], [-6.179, 1.818, -9.784], [-3.901, 4.999, -9.788], [-7.531, 5.302, -9.55], [-1.87, 2.7, -7.844], [-5.827, 2.752, -7.641], [-0.026, 4.143, -7.546], [-3.836, 4.007, -7.684], [-5.754, 1.344, -5.767], [-1.928, 1.392, -5.833], [-3.822, -0.015, -5.792], [-0.016, 0.06, -5.69], [-3.846, 4.08, -3.846], [0.0, 4.08, -3.846], [-1.923, 2.72, -3.846], [-5.77, 2.72, -3.846], [-1.923, 1.36, -1.923], [-5.77, 1.36, -1.923], [0.0, 0.0, -1.923], [-3.846, 0.0, -1.923], [0.0, 4.08, 0.0], [-3.846, 4.08, 0.0], [-5.77, 2.72, 0.0], [-1.923, 2.72, 0.0], [-5.77, 1.36, 1.923], [-1.923, 1.36, 1.923], [-3.846, 0.0, 1.923], [0.0, 0.0, 1.923], [-3.846, 4.08, 3.846], [0.0, 4.08, 3.846], [-1.923, 2.72, 3.846], [-5.77, 2.72, 3.846], [-1.929, 1.356, 5.771], [-5.772, 1.358, 5.771], [-0.007, -0.006, 5.77], [-3.848, -0.001, 5.774], [-0.02, 4.054, 7.682], [-5.759, 2.735, 7.684], [-3.841, 4.095, 7.711], [-1.949, 2.696, 7.71], [-7.7, 0.038, 9.545], [-5.771, 1.335, 9.567], [-1.947, 1.361, 9.666], [-3.873, 5.38, 9.697], [-7.582, 4.212, 11.488], [-1.915, 2.747, 11.6], [-3.958, 3.931, 11.602], [-5.89, 2.46, 11.623], [-6.638, 0.899, 13.337], [-1.264, 4.414, 13.372], [-1.45, 1.355, 13.445], [-4.469, 5.295, 13.463], [-6.865, 3.33, 13.755], [-2.962, 0.588, 15.092], [-5.509, 4.331, 15.37], [-2.986, 3.322, 15.476], [-0.488, 2.382, 15.461], [-5.469, 1.61, 15.679], [-0.383, 5.154, 15.78], [-4.217, 2.453, 17.958], [-1.673, 4.207, 17.979], [-6.77, 0.627, 17.974], [-4.205, 5.159, 17.87], [-1.679, 1.509, 17.917], [-6.786, 3.34, 17.952], [-5.488, 1.523, 20.256], [-2.941, 3.315, 20.262], [-0.371, 5.135, 20.256], [-5.495, 4.251, 20.26], [-2.937, 0.592, 20.229], [-0.366, 2.41, 20.26], [-4.213, 5.132, 22.579], [-1.665, 1.489, 22.56], [-6.757, 3.333, 22.565], [-4.214, 2.405, 22.571], [-1.65, 4.2, 22.541], [-6.77, 0.626, 22.554]]}, "structure_relaxed_in_r2scan": {"lattice_angstrom": [[0.0, 5.44, 0.0], [-7.693, 0.0, 0.0], [2.139, -0.862, 39.919]], "species": ["In", "In", "In", "Rh", "Rh", "Rh", "Si", "Si", "Rh", "Rh", "In", "Si", "Rh", "Rh", "Si", "Si", "Si", "Si", "Si", "Si", "Si", "Si", "Si", "Si", "Si", "Si", "Si", "Si", "Si", "Si", "Si", "Si", "Si", "Si", "Si", "Si", "Si", "Si", "Si", "Si", "Si", "Si", "Si", "Si", "Si", "Si", "Si", "Si", "Si", "Si", "Si", "Si", "Si", "Si", "Si", "Si", "Si", "Si", "Si", "Si", "Si", "Si", "Si", "Rh", "Rh", "Si", "Si", "Si", "Rh", "Rh", "In", "Rh", "In", "In", "Rh", "Rh", "Rh", "In", "In", "In", "In", "In", "In", "Rh", "Rh", "Rh", "In", "In", "In", "Rh", "Rh", "Rh"], "cartesian_positions_angstrom": [[-2.452, 0.542, -15.113], [-5.094, 4.171, -15.026], [-7.547, 2.273, -14.916], [-2.441, 3.227, -14.994], [-4.969, 1.451, -14.96], [-7.683, 4.993, -14.924], [-3.758, 2.466, -13.13], [-1.198, 4.065, -13.084], [-3.473, 4.904, -12.878], [-1.57, 1.625, -12.52], [-6.4, 0.452, -12.628], [-5.114, 3.688, -11.314], [-7.543, 3.603, -11.163], [-4.332, 1.461, -11.132], [-1.846, 5.17, -10.948], [-1.202, 1.959, -10.104], [-6.219, 1.838, -9.794], [-3.868, 4.962, -9.814], [-7.543, 5.305, -9.542], [-1.885, 2.69, -7.839], [-5.843, 2.747, -7.649], [-0.037, 4.136, -7.539], [-3.848, 4.004, -7.687], [-5.761, 1.345, -5.771], [-1.934, 1.39, -5.829], [-3.828, -0.015, -5.795], [-0.023, 0.058, -5.686], [-3.846, 4.08, -3.846], [0.0, 4.08, -3.846], [-1.923, 2.72, -3.846], [-5.77, 2.72, -3.846], [-1.923, 1.36, -1.923], [-5.77, 1.36, -1.923], [0.0, 0.0, -1.923], [-3.846, 0.0, -1.923], [0.0, 4.08, 0.0], [-3.846, 4.08, 0.0], [-5.77, 2.72, 0.0], [-1.923, 2.72, 0.0], [-5.77, 1.36, 1.923], [-1.923, 1.36, 1.923], [-3.846, 0.0, 1.923], [0.0, 0.0, 1.923], [-3.846, 4.08, 3.846], [0.0, 4.08, 3.846], [-1.923, 2.72, 3.846], [-5.77, 2.72, 3.846], [-1.929, 1.354, 5.771], [-5.775, 1.356, 5.771], [-0.009, -0.011, 5.773], [-3.85, -0.001, 5.772], [-0.023, 4.052, 7.688], [-5.761, 2.725, 7.689], [-3.843, 4.083, 7.699], [-1.95, 2.689, 7.712], [-7.702, 0.032, 9.557], [-5.767, 1.321, 9.572], [-1.963, 1.346, 9.662], [-3.87, 5.36, 9.681], [-7.637, 4.13, 11.449], [-1.929, 2.728, 11.592], [-3.977, 3.934, 11.603], [-5.903, 2.465, 11.61], [-6.635, 0.97, 13.378], [-1.247, 4.425, 13.379], [-1.438, 1.362, 13.441], [-4.464, 5.321, 13.462], [-6.869, 3.354, 13.76], [-2.963, 0.617, 15.097], [-5.533, 4.351, 15.387], [-2.987, 3.348, 15.437], [-0.476, 2.427, 15.515], [-5.454, 1.636, 15.68], [-0.396, 5.192, 15.776], [-4.222, 2.465, 17.966], [-1.657, 4.227, 18.0], [-6.778, 0.645, 18.001], [-4.198, 5.17, 17.862], [-1.685, 1.53, 17.911], [-6.782, 3.357, 17.941], [-5.475, 1.528, 20.257], [-2.94, 3.32, 20.264], [-0.362, 5.14, 20.269], [-5.495, 4.256, 20.273], [-2.922, 0.599, 20.243], [-0.359, 2.415, 20.28], [-4.2, 5.12, 22.587], [-1.646, 1.481, 22.567], [-6.74, 3.322, 22.574], [-4.199, 2.392, 22.578], [-1.634, 4.187, 22.552], [-6.75, 0.624, 22.567]]}}, {"contact_face": "(100)", "contact_strains_percent": [6.3, -4.2], "area_angstrom2": 83.7, "formula": "In32Rh44Si112", "electron_barrier_eV": 0.78, "hole_barrier_eV": 0.34, "interface_energy_J_per_m2": -0.31, "k_mesh": [4, 2, 1], "largest_force_eV_per_angstrom": 0.057, "relaxation_settled": true, "thickest_mixed_layer_angstrom": 1.2, "contact_atoms": 76, "contact_atoms_over_3.6_angstrom_from_the_semiconductors": 40, "structure_from_the_learned_potential": {"lattice_angstrom": [[3.846, 5.44, 0.0], [-11.539, 5.44, 0.0], [1.47, 1.775, 41.453]], "species": ["Rh", "Rh", "Rh", "Rh", "Rh", "Rh", "Rh", "Rh", "In", "In", "In", "In", "In", "In", "In", "In", "Rh", "Rh", "Rh", "Rh", "Rh", "Rh", "Rh", "Rh", "Si", "Si", "Si", "Si", "Si", "Si", "Si", "Si", "Rh", "Rh", "Si", "Si", "Si", "Si", "Si", "Si", "Si", "Si", "Si", "Si", "Si", "Si", "Si", "Si", "Si", "Si", "Si", "Si", "Si", "Si", "Si", "Si", "Si", "Si", "Si", "Si", "Si", "Si", "Si", "Si", "Si", "Si", "Si", "Si", "Si", "Si", "Si", "Si", "Si", "Si", "Si", "Si", "Si", "Si", "Si", "Si", "Si", "Si", "Si", "Si", "Si", "Si", "Si", "Si", "Si", "Si", "Si", "Si", "Si", "Si", "Si", "Si", "Si", "Si", "Si", "Si", "Si", "Si", "Si", "Si", "Si", "Si", "Si", "Si", "Si", "Si", "Si", "Si", "Si", "Si", "Si", "Si", "Si", "Si", "Si", "Si", "Si", "Si", "Si", "Si", "Si", "Si", "Si", "Si", "Si", "Si", "Rh", "Rh", "Si", "Si", "Si", "Si", "Si", "Si", "Si", "Si", "Rh", "Rh", "Rh", "Rh", "Rh", "Rh", "Rh", "Rh", "In", "In", "In", "In", "In", "In", "In", "In", "Rh", "Rh", "Rh", "Rh", "Rh", "Rh", "Rh", "Rh", "In", "In", "In", "In", "In", "In", "In", "In", "Rh", "Rh", "Rh", "Rh", "Rh", "Rh", "Rh", "Rh", "In", "In", "In", "In", "In", "In", "In", "In"], "cartesian_positions_angstrom": [[-7.852, 7.234, -18.592], [-3.601, 7.887, -18.543], [-5.925, 9.924, -18.566], [-5.508, 5.186, -18.537], [-1.117, 5.818, -18.391], [1.252, 3.873, -18.385], [-3.018, 3.146, -18.376], [-0.682, 1.156, -18.369], [-5.351, 2.822, -16.972], [-8.014, 9.648, -16.969], [-9.886, 6.872, -16.966], [-3.399, 5.549, -16.916], [-7.641, 4.812, -16.92], [-5.768, 7.506, -16.918], [1.006, 6.241, -16.673], [-0.87, 3.47, -16.651], [-3.43, 3.346, -15.198], [1.619, 3.597, -15.179], [-1.42, 6.195, -15.128], [-5.835, 9.631, -15.131], [-0.078, 0.94, -15.034], [-3.75, 7.778, -14.995], [-5.626, 5.244, -14.933], [-7.84, 6.946, -14.902], [-1.78, 2.165, -14.103], [-7.902, 9.615, -14.018], [0.168, 4.997, -14.015], [-3.491, 5.515, -13.968], [-5.454, 2.838, -13.988], [-7.721, 4.735, -13.884], [-5.798, 7.498, -13.849], [-9.87, 7.164, -13.744], [-1.78, 4.212, -12.956], [2.038, 5.623, -12.897], [-5.691, 2.942, -11.63], [0.239, 4.34, -11.609], [-2.115, 2.275, -11.633], [-5.789, 8.168, -11.578], [-7.734, 4.128, -11.592], [-7.847, 9.382, -11.554], [-9.752, 7.998, -11.505], [-3.731, 4.19, -11.522], [-1.855, 6.899, -9.728], [-5.755, 6.792, -9.666], [-7.698, 5.456, -9.655], [-3.76, 5.518, -9.617], [-7.743, 10.778, -9.619], [0.024, 5.496, -9.578], [-9.686, 6.699, -9.583], [-1.875, 1.367, -9.511], [-5.739, 2.763, -7.746], [1.889, 2.682, -7.693], [-5.759, 8.138, -7.718], [-3.821, 4.138, -7.696], [-7.689, 4.083, -7.728], [0.009, 4.107, -7.677], [-7.708, 9.455, -7.684], [-1.91, 2.77, -7.648], [-5.768, 6.799, -5.776], [-1.911, 6.83, -5.801], [-9.626, 6.781, -5.764], [-1.913, 1.363, -5.762], [-7.693, 5.432, -5.785], [-3.834, 5.463, -5.759], [-11.546, 5.417, -5.779], [0.005, 5.458, -5.758], [-7.693, 4.08, -3.846], [-3.846, 4.08, -3.846], [-7.693, 9.519, -3.846], [0.0, 4.08, -3.846], [-5.77, 8.159, -3.846], [-5.77, 2.72, -3.846], [-9.616, 8.159, -3.846], [-1.923, 2.72, -3.846], [-5.77, 6.8, -1.923], [-1.923, 6.8, -1.923], [-9.616, 6.8, -1.923], [-1.923, 1.36, -1.923], [-7.693, 5.44, -1.923], [-3.846, 5.44, -1.923], [-11.539, 5.44, -1.923], [0.0, 5.44, -1.923], [-7.693, 4.08, 0.0], [-3.846, 4.08, 0.0], [-7.693, 9.519, 0.0], [0.0, 4.08, 0.0], [-5.77, 8.159, 0.0], [-5.77, 2.72, 0.0], [-9.616, 8.159, 0.0], [-1.923, 2.72, 0.0], [-5.77, 6.8, 1.923], [-1.923, 6.8, 1.923], [-9.616, 6.8, 1.923], [-1.923, 1.36, 1.923], [-7.693, 5.44, 1.923], [-3.846, 5.44, 1.923], [-11.539, 5.44, 1.923], [0.0, 5.44, 1.923], [-7.693, 4.08, 3.846], [-3.846, 4.08, 3.846], [-7.693, 9.519, 3.846], [0.0, 4.08, 3.846], [-5.77, 8.159, 3.846], [-5.77, 2.72, 3.846], [-9.616, 8.159, 3.846], [-1.923, 2.72, 3.846], [-5.801, 6.793, 5.808], [-1.949, 6.808, 5.8], [-9.598, 6.752, 5.715], [-1.894, 1.396, 5.778], [-7.695, 5.38, 5.803], [-3.878, 5.437, 5.782], [-11.531, 5.447, 5.744], [0.012, 5.5, 5.75], [-1.859, 2.866, 7.631], [1.919, 2.72, 7.554], [-7.703, 9.498, 7.627], [-3.881, 4.038, 7.686], [-7.752, 4.004, 7.753], [0.089, 4.177, 7.672], [-1.943, 8.09, 7.8], [-5.82, 8.08, 7.812], [3.216, 5.149, 9.586], [-1.888, 1.754, 9.644], [-7.834, 5.377, 9.648], [-3.839, 5.276, 9.662], [-9.48, 7.158, 9.65], [-1.88, 6.609, 9.69], [0.313, 5.486, 9.676], [-5.819, 6.575, 9.693], [1.915, 3.795, 11.008], [0.189, 1.371, 11.016], [-7.967, 4.364, 11.821], [-7.567, 10.031, 11.925], [-3.917, 4.524, 11.929], [-1.976, 7.18, 11.978], [-1.592, 2.603, 12.027], [-6.046, 6.912, 12.038], [0.322, 5.276, 12.141], [-9.393, 7.284, 12.226], [-5.946, 3.892, 13.005], [-3.706, 2.231, 13.022], [-5.891, 8.954, 13.088], [-1.82, 4.808, 13.059], [2.399, 5.827, 13.192], [-3.974, 6.617, 13.212], [0.487, 3.093, 13.332], [-7.869, 6.095, 13.373], [-10.478, 5.943, 14.734], [-8.542, 8.679, 14.742], [-1.85, 7.24, 14.995], [-3.821, 4.496, 14.996], [-1.49, 2.522, 15.019], [-7.941, 3.857, 15.045], [0.469, 5.269, 15.036], [-6.006, 6.689, 15.108], [0.825, 2.832, 16.451], [2.762, 5.555, 16.466], [-8.328, 6.289, 16.474], [-6.422, 9.074, 16.473], [-1.635, 4.902, 16.631], [-3.554, 2.174, 16.647], [-5.88, 4.216, 16.674], [-3.934, 6.944, 16.678], [-8.11, 3.902, 18.162], [-10.497, 5.947, 18.098], [-1.335, 2.517, 18.168], [-3.735, 4.561, 18.251], [-6.183, 6.62, 18.171], [-8.581, 8.645, 18.086], [0.587, 5.231, 18.169], [-1.805, 7.286, 18.262], [-8.354, 6.275, 19.728], [0.809, 2.874, 19.749], [-1.56, 4.906, 19.832], [-3.993, 6.944, 19.779], [-6.44, 8.997, 19.711], [2.732, 5.591, 19.752], [-3.478, 2.19, 19.837], [-5.917, 4.232, 19.786], [-8.102, 3.891, 21.293], [-10.521, 5.949, 21.347], [-1.328, 2.549, 21.442], [-3.733, 4.56, 21.403], [-6.174, 6.616, 21.309], [-8.602, 8.662, 21.351], [0.596, 5.262, 21.433], [-1.812, 7.281, 21.401]]}, "structure_relaxed_in_r2scan": {"lattice_angstrom": [[3.846, 5.44, 0.0], [-11.539, 5.44, 0.0], [1.51, 1.8, 41.355]], "species": ["Rh", "Rh", "Rh", "Rh", "Rh", "Rh", "Rh", "Rh", "In", "In", "In", "In", "In", "In", "In", "In", "Rh", "Rh", "Rh", "Rh", "Rh", "Rh", "Rh", "Rh", "Si", "Si", "Si", "Si", "Si", "Si", "Si", "Si", "Rh", "Rh", "Si", "Si", "Si", "Si", "Si", "Si", "Si", "Si", "Si", "Si", "Si", "Si", "Si", "Si", "Si", "Si", "Si", "Si", "Si", "Si", "Si", "Si", "Si", "Si", "Si", "Si", "Si", "Si", "Si", "Si", "Si", "Si", "Si", "Si", "Si", "Si", "Si", "Si", "Si", "Si", "Si", "Si", "Si", "Si", "Si", "Si", "Si", "Si", "Si", "Si", "Si", "Si", "Si", "Si", "Si", "Si", "Si", "Si", "Si", "Si", "Si", "Si", "Si", "Si", "Si", "Si", "Si", "Si", "Si", "Si", "Si", "Si", "Si", "Si", "Si", "Si", "Si", "Si", "Si", "Si", "Si", "Si", "Si", "Si", "Si", "Si", "Si", "Si", "Si", "Si", "Si", "Si", "Si", "Si", "Si", "Si", "Rh", "Rh", "Si", "Si", "Si", "Si", "Si", "Si", "Si", "Si", "Rh", "Rh", "Rh", "Rh", "Rh", "Rh", "Rh", "Rh", "In", "In", "In", "In", "In", "In", "In", "In", "Rh", "Rh", "Rh", "Rh", "Rh", "Rh", "Rh", "Rh", "In", "In", "In", "In", "In", "In", "In", "In", "Rh", "Rh", "Rh", "Rh", "Rh", "Rh", "Rh", "Rh", "In", "In", "In", "In", "In", "In", "In", "In"], "cartesian_positions_angstrom": [[-7.888, 7.231, -18.557], [-3.635, 7.866, -18.488], [-5.95, 9.942, -18.523], [-5.544, 5.175, -18.498], [-1.17, 5.845, -18.398], [1.246, 3.899, -18.372], [-3.068, 3.176, -18.392], [-0.703, 1.125, -18.372], [-5.372, 2.823, -16.926], [-8.029, 9.674, -16.914], [-9.923, 6.906, -16.928], [-3.429, 5.52, -16.878], [-7.694, 4.797, -16.856], [-5.809, 7.432, -16.884], [0.984, 6.252, -16.652], [-0.891, 3.468, -16.629], [-3.417, 3.321, -15.223], [1.632, 3.598, -15.165], [-1.439, 6.138, -15.198], [-5.912, 9.475, -15.142], [-0.048, 0.957, -14.983], [-3.728, 7.807, -15.03], [-5.687, 5.083, -14.929], [-7.845, 6.922, -14.875], [-1.752, 2.19, -14.061], [-7.884, 9.679, -13.931], [0.138, 4.976, -14.042], [-3.562, 5.496, -13.923], [-5.43, 2.719, -13.977], [-7.823, 4.727, -13.876], [-5.756, 7.354, -13.83], [-9.865, 7.229, -13.686], [-1.794, 4.226, -12.957], [1.977, 5.616, -12.91], [-5.695, 2.909, -11.626], [0.201, 4.378, -11.603], [-2.199, 2.29, -11.622], [-5.775, 8.082, -11.561], [-7.753, 4.078, -11.59], [-7.787, 9.346, -11.521], [-9.748, 8.057, -11.452], [-3.779, 4.221, -11.517], [-1.863, 6.902, -9.7], [-5.747, 6.747, -9.641], [-7.703, 5.43, -9.664], [-3.751, 5.498, -9.584], [-7.73, 10.784, -9.627], [0.008, 5.492, -9.554], [-9.676, 6.7, -9.57], [-1.881, 1.357, -9.513], [-5.743, 2.764, -7.734], [1.899, 2.68, -7.685], [-5.762, 8.128, -7.721], [-3.813, 4.119, -7.677], [-7.697, 4.077, -7.729], [0.009, 4.092, -7.666], [-7.703, 9.46, -7.696], [-1.906, 2.75, -7.638], [-5.768, 6.796, -5.775], [-1.91, 6.828, -5.795], [-9.622, 6.78, -5.759], [-1.909, 1.354, -5.753], [-7.692, 5.428, -5.788], [-3.832, 5.458, -5.755], [-11.541, 5.413, -5.782], [0.005, 5.453, -5.757], [-7.693, 4.08, -3.846], [-3.846, 4.08, -3.846], [-7.693, 9.519, -3.846], [0.0, 4.08, -3.846], [-5.77, 8.159, -3.846], [-5.77, 2.72, -3.846], [-9.616, 8.159, -3.846], [-1.923, 2.72, -3.846], [-5.77, 6.8, -1.923], [-1.923, 6.8, -1.923], [-9.616, 6.8, -1.923], [-1.923, 1.36, -1.923], [-7.693, 5.44, -1.923], [-3.846, 5.44, -1.923], [-11.539, 5.44, -1.923], [0.0, 5.44, -1.923], [-7.693, 4.08, 0.0], [-3.846, 4.08, 0.0], [-7.693, 9.519, 0.0], [0.0, 4.08, 0.0], [-5.77, 8.159, 0.0], [-5.77, 2.72, 0.0], [-9.616, 8.159, 0.0], [-1.923, 2.72, 0.0], [-5.77, 6.8, 1.923], [-1.923, 6.8, 1.923], [-9.616, 6.8, 1.923], [-1.923, 1.36, 1.923], [-7.693, 5.44, 1.923], [-3.846, 5.44, 1.923], [-11.539, 5.44, 1.923], [0.0, 5.44, 1.923], [-7.693, 4.08, 3.846], [-3.846, 4.08, 3.846], [-7.693, 9.519, 3.846], [0.0, 4.08, 3.846], [-5.77, 8.159, 3.846], [-5.77, 2.72, 3.846], [-9.616, 8.159, 3.846], [-1.923, 2.72, 3.846], [-5.787, 6.785, 5.795], [-1.953, 6.804, 5.8], [-9.604, 6.764, 5.719], [-1.898, 1.397, 5.776], [-7.695, 5.394, 5.786], [-3.872, 5.422, 5.787], [-11.532, 5.454, 5.734], [0.008, 5.496, 5.756], [-1.855, 2.848, 7.636], [1.909, 2.746, 7.554], [-7.681, 9.49, 7.603], [-3.878, 4.021, 7.689], [-7.744, 4.02, 7.717], [0.07, 4.19, 7.687], [-1.954, 8.096, 7.788], [-5.798, 8.087, 7.773], [3.325, 5.147, 9.578], [-1.897, 1.69, 9.625], [-7.82, 5.432, 9.581], [-3.856, 5.265, 9.659], [-9.464, 7.2, 9.653], [-1.927, 6.63, 9.682], [0.223, 5.528, 9.658], [-5.802, 6.611, 9.658], [1.98, 3.841, 11.02], [0.215, 1.387, 11.025], [-7.903, 4.439, 11.75], [-7.509, 10.066, 11.946], [-3.921, 4.476, 11.921], [-2.029, 7.182, 11.981], [-1.582, 2.612, 11.999], [-6.034, 7.038, 11.98], [0.338, 5.256, 12.116], [-9.342, 7.313, 12.215], [-5.957, 3.868, 13.019], [-3.707, 2.187, 12.992], [-5.776, 9.026, 13.064], [-1.805, 4.823, 13.074], [2.437, 5.844, 13.226], [-4.024, 6.545, 13.207], [0.547, 3.113, 13.353], [-7.813, 6.125, 13.347], [-10.471, 5.969, 14.693], [-8.538, 8.729, 14.717], [-1.861, 7.234, 14.936], [-3.835, 4.475, 14.949], [-1.47, 2.534, 14.967], [-7.922, 3.924, 15.045], [0.488, 5.294, 14.991], [-5.996, 6.776, 15.075], [0.806, 2.887, 16.468], [2.737, 5.627, 16.493], [-8.308, 6.322, 16.464], [-6.424, 9.119, 16.451], [-1.63, 4.904, 16.564], [-3.554, 2.201, 16.601], [-5.863, 4.264, 16.654], [-3.919, 6.985, 16.649], [-8.098, 3.938, 18.124], [-10.488, 5.985, 18.05], [-1.341, 2.542, 18.126], [-3.718, 4.594, 18.205], [-6.168, 6.668, 18.129], [-8.572, 8.685, 18.04], [0.581, 5.257, 18.124], [-1.794, 7.315, 18.212], [-8.346, 6.306, 19.676], [0.815, 2.903, 19.699], [-1.55, 4.932, 19.78], [-3.984, 6.97, 19.732], [-6.43, 9.04, 19.665], [2.736, 5.618, 19.717], [-3.47, 2.21, 19.787], [-5.908, 4.267, 19.738], [-8.093, 3.925, 21.25], [-10.501, 5.981, 21.298], [-1.322, 2.581, 21.392], [-3.736, 4.58, 21.351], [-6.167, 6.645, 21.263], [-8.588, 8.694, 21.3], [0.611, 5.284, 21.396], [-1.814, 7.307, 21.341]]}}], "notes_on_the_results": {"notes": ["in 2 of its 3 cells the two crystals have mixed, so the interface isn't abrupt: the barrier there is that of the mixed layer found, and not of the contact's own crystal and face, and the interface energy includes the heat of that reaction, as far as this thin cell and short search let it go", "the search could add or remove atoms at the chemical potentials given, as if from a reservoir, and the interface energy includes what that gained; had the two crystals been their only source, with pure elements left over, the same cells would give 0.42 J/m², or less if those elements reacted in turn"]}, "run_times": ["structure search with the learned potential PET-MAD, 5 runs (92 to 188 atoms): 442 to 878 s each on 16 vCPUs (AMD EPYC).", "r²SCAN relaxation in our DFT code, 3 runs (92 to 188 atoms): 66 to 408 s each on 16 vCPUs (AMD EPYC, Intel Xeon).", "r²SCAN single point in our DFT code (142 atoms): 993 s on 16 vCPUs (Intel Xeon).", "r²SCAN single point in our DFT code, 2 runs (92 to 188 atoms): 83 to 208 s each on 16 vCPUs (Intel Xeon)."]}